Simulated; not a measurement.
{"material": "amorphous SiO₂/largely crystalline HfO₂ with an oxide layer of 50% Ce and 50% Sc", "family": "dipole layers between amorphous silica and largely crystalline hafnia", "design": {"dopant": "Sc", "codopant": "Ce", "share": 50}, "added_cations_1e14_per_cm2": {"Ce": 3.63, "Sc": 3.63}, "method": "Learned potentials made this structure. NEP89 quenched the two films, and PET-MAD relaxed them, and then, with every mass set to 25 u, melted the middle of the stack at 5000 K, held it at 3200 K for 4.5 ps, cooled it to 1400 K in 9 ps and then to 100 K, and relaxed it. r²SCAN at 500 eV (PAW, Γ point, dipole correction) then relaxed it for up to 12 steps, towards 0.12 eV/Å. Atoms tagged 0 stayed where the potentials put them, and those tagged 2 moved as one body. The undoped stacks' and crystalline oxides' values were calculated beforehand in the DFT code, with the same PAW files. A threshold shift is the vacuum step of a blank, which is the same stack with a layer of HfO₂, less this stack's.", "check_against_measurements": "This method missed its check: for six elements, differences between mean shifts were 0.32 V off, where 0.25 was allowed and predicting no change gives 0.44. That supports a large change's direction, and not its size. The other quantities are unchecked. No measured shift was compared for Ce. Measured with Sc alone, in other stacks: −0.05 V for a whole film of its oxide, with fixed charge taken out (Adachi et al., ECS Transactions 11(4), 157, 2007).", "limits": "There is no silicon channel, gate metal or fixed charge, and the layer was put at the interface by hand. The potentials have no explicit long-range electrostatics. PET-MAD's energies favour large dipoles more than r²SCAN's do, so it probably exaggerates differences between layers. The slab's free faces can set its gap. The melt's height is fixed by an assumed volume for each oxide, which the added thickness mostly repeats.", "note": "This is one small glass. Its step scatters from glass to glass by 0.6 to 1.2 V, depending on the layer, so only the mean of many is a prediction. A state's shares are as the DFT code divides it among the atoms, and another division would give other shares.", "zero_of_the_shifts": "The blank only adds HfO₂ to HfO₂, which should shift nothing, yet its vacuum step lies 0.26 ± 0.05 V from that of the stack with no layer, for an unknown cause. So the zero of these shifts is unsure by about that much, and those from the blank were mostly more negative than the measured ones.", "threshold_shift_of_all_cells_V": {"mean": -0.417, "standard_error": 0.062, "cells": 126, "mean_from_the_stack_with_no_layer": -0.152}, "r2SCAN": {"vacuum_step_hafnia_less_silica_eV": -1.345, "slab_gap_eV": 0.242, "highest_filled_state_shares": {"O": 0.71, "Si": 0.0, "Hf": 0.01, "Sc": 0.02, "Ce": 0.26}, "lowest_empty_state_shares": {"O": 0.05, "Si": 0.0, "Hf": 0.0, "Sc": 0.0, "Ce": 0.95}, "threshold_shift_V": -0.248, "largest_force_left_eV_per_angstrom": 0.188, "dopants": {"Ce": {"effective_coordination_number": 4.19, "oxygen_bond_angstrom": 2.149, "share_of_its_oxygens_on_Si": 0.2, "share_of_its_oxygens_on_Hf": 0.65}, "Sc": {"effective_coordination_number": 4.79, "oxygen_bond_angstrom": 2.094, "share_of_its_oxygens_on_Si": 0.57, "share_of_its_oxygens_on_Hf": 0.43}}, "Si_O_Si_bridges": 42, "oxygens_on_one_Si": 12, "O_O_bonds": 0}, "structure_from_the_learned_potentials": {"cell_angstrom": [10.5, 10.5, 29.0], "elements": "O O O Si O O Si O O Si Si Si O O Si Si O Si O Si O Si Si Si O O Si O Si O O O Si Si O O Si O O Si O O Si O O O O O O O O O O Si O Si Si O O Si O O O O O O O O Si O O O O O O O Hf Hf Hf Hf Hf Hf O Hf O Hf O O O O Hf O Hf O O O Hf O O Hf O O O O O O Hf Hf O O O O Hf Hf O O O O O O O O O O Hf O O O O O Hf Hf Hf Hf O Hf O Hf O O O O O Hf O O Sc O O Ce O O Sc O O O O O Ce O Ce Sc Ce Sc O O", "tags": "1001000010000011101111011111001000101000010000101111001100011000011101012112222121111112122211222211221111112121212121112122212122112222121212211111111111111111111111", "positions_angstrom": [[1.318, 10.379, 12.95], [1.394, 6.51, 7.504], [8.62, 4.161, 5.247], [0.678, 6.69, 11.004], [8.257, 10.079, 8.786], [5.277, 7.773, 5.718], [3.845, 8.242, 6.286], [9.301, 0.424, 6.685], [5.133, 8.189, 10.39], [4.896, 7.31, 8.997], [1.675, 0.043, 8.872], [8.517, 4.153, 8.375], [9.757, 8.275, 7.418], [2.667, 0.768, 7.835], [8.352, 9.559, 10.354], [7.237, 1.732, 11.079], [7.452, 5.6, 11.975], [6.628, 7.547, 6.572], [4.264, 5.923, 9.574], [6.712, 2.245, 14.102], [3.901, 2.084, 9.842], [5.438, 8.492, 14.893], [4.367, 3.67, 6.289], [4.655, 8.057, 11.976], [9.714, 10.01, 11.087], [9.826, 6.049, 11.638], [8.328, 6.31, 10.848], [1.261, 8.01, 11.715], [2.022, 5.938, 6.121], [6.277, 7.185, 8.139], [9.674, 1.414, 13.386], [3.202, 4.806, 6.155], [3.911, 0.792, 6.825], [8.727, 9.536, 7.336], [6.456, 2.401, 9.79], [3.847, 7.892, 7.89], [1.949, 9.458, 11.78], [3.892, 2.138, 5.867], [4.679, 3.568, 7.879], [0.535, 7.675, 8.224], [0.061, 2.708, 6.415], [3.867, 9.095, 15.021], [7.195, 4.681, 5.917], [7.486, 8.92, 6.504], [1.434, 8.998, 8.468], [0.747, 5.16, 5.405], [6.465, 9.602, 15.43], [3.81, 9.864, 6.044], [0.02, 7.109, 9.602], [8.677, 2.515, 11.242], [5.645, 8.234, 13.258], [7.537, 1.458, 15.278], [7.202, 4.192, 7.455], [10.064, 4.243, 6.066], [8.085, 7.916, 10.521], [3.492, 5.544, 10.969], [5.148, 2.332, 8.807], [7.341, 6.294, 5.856], [0.371, 0.977, 8.671], [3.113, 2.588, 11.173], [1.973, 10.418, 10.456], [2.702, 7.331, 5.532], [9.688, 4.899, 7.518], [8.979, 2.593, 8.491], [5.714, 4.137, 5.439], [1.507, 2.57, 11.104], [3.961, 6.603, 12.098], [8.334, 5.182, 9.624], [9.943, 1.676, 7.54], [1.882, 5.665, 10.78], [5.21, 1.019, 7.82], [3.524, 9.237, 12.184], [9.867, 0.879, 23.753], [9.578, 5.234, 16.377], [2.985, 1.302, 16.186], [1.118, 3.272, 21.737], [2.871, 4.689, 22.219], [1.118, 2.027, 23.325], [8.124, 7.271, 23.328], [1.068, 2.794, 19.646], [6.37, 4.69, 22.218], [8.235, 3.551, 16.241], [5.283, 7.244, 15.963], [8.108, 8.83, 19.505], [5.186, 2.09, 14.686], [9.724, 0.987, 17.5], [8.08, 10.105, 17.983], [8.129, 8.521, 21.746], [2.814, 4.395, 20.156], [1.12, 5.8, 21.938], [9.871, 9.936, 22.231], [1.122, 8.521, 21.745], [1.13, 8.671, 19.495], [6.179, 4.153, 16.346], [9.874, 8.568, 23.708], [2.869, 8.57, 23.701], [8.119, 2.024, 23.323], [2.868, 3.322, 23.694], [10.41, 4.341, 13.736], [7.972, 3.073, 19.622], [9.868, 3.32, 23.699], [4.619, 0.551, 21.935], [4.655, 9.633, 17.865], [6.364, 9.766, 20.165], [6.386, 1.977, 19.984], [2.996, 1.87, 19.629], [4.743, 2.979, 19.656], [3.05, 0.505, 18.054], [4.621, 5.804, 21.93], [3.983, 7.03, 18.566], [6.367, 3.321, 23.689], [2.911, 9.569, 20.056], [2.868, 9.938, 22.228], [4.403, 3.083, 16.26], [2.874, 6.127, 23.747], [6.194, 4.547, 19.969], [8.121, 0.548, 21.939], [1.988, 9.131, 17.709], [9.955, 9.627, 20.049], [6.508, 7.478, 19.134], [2.869, 0.881, 23.75], [4.226, 4.297, 17.988], [1.117, 0.549, 21.94], [4.617, 3.277, 21.735], [6.369, 9.938, 22.227], [2.918, 3.793, 15.199], [6.371, 6.127, 23.746], [1.127, 6.71, 19.231], [8.125, 3.272, 21.737], [8.122, 5.8, 21.935], [9.896, 5.612, 18.395], [4.83, 8.627, 19.605], [4.618, 2.027, 23.319], [4.622, 7.274, 23.325], [9.87, 6.126, 23.751], [9.871, 4.687, 22.223], [9.069, 8.233, 14.03], [1.121, 7.272, 23.33], [4.898, 1.75, 17.779], [6.372, 8.569, 23.699], [1.092, 1.111, 18.323], [4.62, 8.526, 21.743], [6.367, 0.881, 23.748], [2.608, 5.521, 18.48], [9.174, 7.395, 18.642], [7.572, 3.656, 14.184], [6.531, 0.417, 16.992], [9.857, 4.494, 20.092], [7.843, 2.122, 17.678], [0.936, 4.389, 15.456], [8.062, 4.616, 18.171], [2.234, 6.258, 16.595], [10.488, 1.367, 11.56], [10.023, 2.618, 16.316], [6.514, 1.935, 12.53], [3.77, 4.058, 11.457], [9.689, 1.991, 19.556], [10.149, 10.285, 16.052], [9.257, 10.051, 14.093], [3.549, 1.651, 12.443], [3.222, 0.612, 14.144], [3.34, 7.938, 16.68], [6.066, 5.794, 17.869], [8.776, 4.215, 12.619], [1.083, 4.157, 18.086], [7.239, 0.091, 10.999]]}, "structure_after_r2SCAN": {"cell_angstrom": [10.5, 10.5, 29.0], "elements": "O O O Si O O Si O O Si Si Si O O Si Si O Si O Si O Si Si Si O O Si O Si O O O Si Si O O Si O O Si O O Si O O O O O O O O O O Si O Si Si O O Si O O O O O O O O Si O O O O O O O Hf Hf Hf Hf Hf Hf O Hf O Hf O O O O Hf O Hf O O O Hf O O Hf O O O O O O Hf Hf O O O O Hf Hf O O O O O O O O O O Hf O O O O O Hf Hf Hf Hf O Hf O Hf O O O O O Hf O O Sc O O Ce O O Sc O O O O O Ce O Ce Sc Ce Sc O O", "tags": "1001000010000011101111011111001000101000010000101111001100011000011101012112222121111112122211222211221111112121212121112122212122112222121212211111111111111111111111", "positions_angstrom": [[1.298, 10.384, 12.923], [1.394, 6.51, 7.504], [8.62, 4.161, 5.247], [0.66, 6.684, 11.0], [8.257, 10.079, 8.786], [5.277, 7.773, 5.718], [3.845, 8.242, 6.286], [9.301, 0.424, 6.685], [5.147, 8.211, 10.36], [4.896, 7.31, 8.997], [1.675, 0.043, 8.872], [8.517, 4.153, 8.375], [9.757, 8.275, 7.418], [2.667, 0.768, 7.835], [8.356, 9.567, 10.353], [7.237, 1.735, 11.084], [7.42, 5.591, 11.942], [6.628, 7.547, 6.572], [4.241, 5.94, 9.572], [6.787, 2.295, 14.131], [3.878, 2.108, 9.821], [5.26, 8.791, 14.783], [4.367, 3.67, 6.289], [4.627, 8.115, 11.926], [9.731, 10.009, 11.033], [9.797, 6.033, 11.592], [8.304, 6.32, 10.83], [1.23, 8.015, 11.692], [2.022, 5.938, 6.121], [6.277, 7.185, 8.139], [9.756, 1.569, 13.287], [3.202, 4.806, 6.155], [3.911, 0.792, 6.825], [8.727, 9.536, 7.336], [6.429, 2.392, 9.808], [3.847, 7.892, 7.89], [1.92, 9.458, 11.758], [3.892, 2.138, 5.867], [4.679, 3.568, 7.879], [0.535, 7.675, 8.224], [0.061, 2.708, 6.415], [3.753, 9.526, 14.86], [7.195, 4.681, 5.917], [7.486, 8.92, 6.504], [1.434, 8.998, 8.468], [0.747, 5.16, 5.405], [6.367, 9.772, 15.372], [3.81, 9.864, 6.044], [0.024, 7.081, 9.584], [8.655, 2.541, 11.153], [5.59, 8.376, 13.218], [7.636, 1.414, 15.186], [7.202, 4.192, 7.455], [10.064, 4.243, 6.066], [8.067, 7.926, 10.52], [3.499, 5.571, 10.981], [5.148, 2.332, 8.807], [7.341, 6.294, 5.856], [0.371, 0.977, 8.671], [3.199, 2.614, 11.2], [1.957, 10.445, 10.45], [2.702, 7.331, 5.532], [9.688, 4.899, 7.518], [8.979, 2.593, 8.491], [5.714, 4.137, 5.439], [1.607, 2.567, 11.314], [3.983, 6.639, 12.097], [8.314, 5.194, 9.605], [9.943, 1.676, 7.54], [1.881, 5.662, 10.832], [5.21, 1.019, 7.82], [3.485, 9.248, 12.094], [9.621, 1.447, 23.549], [9.492, 5.884, 16.244], [2.78, 1.689, 16.057], [0.872, 3.84, 21.533], [2.624, 5.257, 22.014], [0.871, 2.595, 23.121], [7.877, 7.839, 23.124], [0.836, 3.342, 19.448], [6.123, 5.258, 22.014], [8.143, 4.309, 16.097], [4.991, 7.583, 15.869], [7.9, 9.476, 19.315], [5.308, 2.214, 14.871], [9.464, 1.596, 17.251], [7.816, 10.743, 17.806], [7.883, 9.089, 21.542], [2.606, 4.906, 19.959], [0.873, 6.368, 21.734], [9.624, 10.504, 22.027], [0.875, 9.089, 21.541], [0.77, 9.163, 19.289], [6.014, 4.783, 16.11], [9.627, 9.136, 23.503], [2.623, 9.138, 23.497], [7.873, 2.592, 23.119], [2.621, 3.89, 23.489], [10.297, 4.59, 13.696], [7.74, 3.693, 19.391], [9.622, 3.888, 23.494], [4.372, 1.119, 21.73], [4.388, 10.102, 17.653], [6.114, 10.33, 19.959], [6.194, 2.559, 19.796], [2.753, 2.393, 19.505], [4.513, 3.488, 19.47], [2.77, 1.001, 17.973], [4.374, 6.372, 21.726], [3.818, 7.52, 18.426], [6.12, 3.889, 23.485], [2.659, 10.112, 19.842], [2.621, 10.506, 22.023], [4.352, 3.551, 16.088], [2.628, 6.695, 23.542], [5.944, 5.112, 19.746], [7.875, 1.116, 21.735], [1.737, 9.618, 17.565], [9.705, 10.31, 19.895], [6.374, 8.088, 18.856], [2.622, 1.449, 23.545], [4.037, 4.777, 17.77], [0.87, 1.117, 21.736], [4.37, 3.846, 21.53], [6.122, 10.507, 22.022], [2.841, 4.096, 14.986], [6.124, 6.696, 23.541], [1.024, 7.206, 19.099], [7.878, 3.84, 21.533], [7.875, 6.369, 21.73], [9.764, 6.252, 18.249], [4.605, 9.158, 19.412], [4.371, 2.595, 23.115], [4.376, 7.842, 23.12], [9.623, 6.694, 23.546], [9.624, 5.255, 22.018], [9.526, 8.319, 14.015], [0.874, 7.84, 23.125], [4.646, 2.231, 17.657], [6.125, 9.138, 23.494], [0.856, 1.719, 18.106], [4.374, 9.094, 21.538], [6.12, 1.449, 23.543], [2.447, 6.018, 18.304], [9.285, 8.156, 18.582], [7.532, 3.764, 14.17], [6.252, 0.848, 16.706], [9.62, 5.094, 19.894], [7.592, 2.859, 17.419], [0.88, 4.937, 15.314], [7.87, 5.366, 18.005], [2.08, 6.737, 16.415], [10.47, 1.369, 11.556], [9.837, 3.237, 16.132], [6.574, 1.969, 12.568], [3.836, 4.094, 11.456], [9.439, 2.597, 19.312], [10.087, 10.707, 16.095], [9.152, 10.114, 14.214], [3.793, 1.698, 12.425], [2.848, 1.016, 14.088], [3.103, 8.485, 16.55], [5.831, 6.345, 17.689], [8.75, 4.183, 12.536], [0.871, 4.727, 17.906], [7.24, 0.094, 11.015]]}, "run_times": ["melt and quench of 2 cells with the learned potential PET-MAD, 64 runs (166 atoms): 2,159 to 4,455 s each on 4 vCPUs (AMD EPYC, Intel Xeon).", "r²SCAN relaxation, 127 runs (166 atoms): 387 to 5,953 s each on 16 vCPUs (AMD EPYC, Intel Xeon).", "HSE06 single point, 4 runs (166 atoms): 468 to 1,099 s each on 16 vCPUs (AMD EPYC, Intel Xeon)."]}